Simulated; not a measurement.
{"formula": "HgGeSb2", "space_group": "I-42d", "property": "Mössbauer parameters", "of": {"nucleus": "121Sb"}, "method": {"name": "r²SCAN+rVV10", "program": "dft", "known_error": "These runs use's own PAW data, which differ from the ground state's."}, "notes": ["The parameters are for atoms at rest. Velocities are for the γ ray of 37.13 keV. The coupling is eQVzz, for the ground level's tabulated quadrupole moment Q of −543 mb (Stone, IAEA, INDC(NDS)-0833, 2021).", "Spin–orbit coupling is left out, which can move the gradients at and beside Hg and Sb. In our tests it moved some heavy elements' by next to nothing, and Bi's in Bi₂Se₃ by over half."], "caution": "The crystal's structure or ground state is in some doubt; see the notes after the results.", "structure": {"cell": {"a": 6.351, "c": 12.296}, "sites": [["Hg", "4a", 0, 0, 0], ["Ge", "4b", 0, 0, 0.5], ["Sb", "8d", 0.2674, 0.25, 0.125]], "relaxed_in": "r²SCAN+rVV10", "starting_structure": "a calculated one from the Alexandria database"}, "values": {"sites": {"Sb": {"isomer_shift_mm_per_s": -0.48, "quadrupole_coupling_mm_per_s": 9.32, "Vzz_1e21_V_per_m2": -21.3, "asymmetry": 0.7, "Vzz_axis": "at 86° to its shortest bond (to Ge)"}}}, "ground_state": {"method": "r²SCAN+rVV10", "program": "dft", "energy_above_hull_meV_per_atom": 97, "magnetic_order": "none"}, "notes_on_the_results": {"notes": ["By Löwdin's projections in the DFT code, Sb's valence shell holds 1.70 s and 3.61 p electrons, of which the p orbital along the axis of Vzz holds 1.46 electrons, and the two across it 1.08 each on average. These counts move charge from anions to cations, so they compare only between sites with like neighbours, and to about 0.03 electron. In our tests such counts followed large changes of a gradient, but not always those of about 10%. In a few test crystals an s electron was worth about −19 mm/s of shift, and a p electron +1.", "The isomer shift is against InSb, from the density at the nucleus by a straight line that is fitted to the measured shifts of 16 sites. How well it ranks similar crystals hasn't been tested.", "The remaining notes are on the crystal's structure and ground state.", "The ground state's bands, in r²SCAN+rVV10, touch or overlap only slightly, and that functional can close a real gap."]}, "run_times": {"this_property": ["r²SCAN+rVV10 single point with electric field gradients (8 atoms, 1,600 k-points): 1.9 min on 4 vCPUs (Intel Xeon).", "r²SCAN+rVV10 single point with electric field gradients on a coarser k-mesh as a check (8 atoms, 800 k-points): 1.9 min on 4 vCPUs (Intel Xeon).", "r²SCAN+rVV10 single point (8 atoms, 147 k-points): 32 s on 4 vCPUs (AMD EPYC).", "Together these used 17 vCPU-minutes."]}}